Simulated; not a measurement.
{"formula": "DyVO4", "space_group": "I4_1/amd", "property": "electronic permittivity and Born charges", "method": {"name": "HSE06 perturbation theory, with the ions held, on the structure from r²SCAN", "program": "our DFT code", "known_error": "In our tests of HSE06 on 19 crystals without moments, the electronic permittivity was typically 2% from the measured one, and at worst 35% too low, but no tested crystal had 4f in the core."}, "notes": ["The indices and the reflectance, at normal incidence, hold well below the gap and above the vibrations, and the polarisability is by Clausius and Mossotti's relation. A single permittivity is a mean over directions, and the single index and the reflectance follow from the mean electronic permittivity. The principal indices are listed lowest first, and the birefringence is their spread.", "Tensors have x along a and y in the plane of a and b, and a Born tensor is that of the atom at its site's listed position, with a row for each direction of the field.", "The structure's stability wasn't tested in HSE06.", "The remaining notes are on the crystal's structure and ground state.", "Dy is calculated as trivalent, with its 4f electrons held in the core, so their moment and levels are left out. Its PAW file is pslibrary's, regenerated with an added f projector that was set by agreement with VASP.", "The gap in r²SCAN is usually too narrow, but the 4f levels that are left out, above all Pr's and Tb's, can really lie inside a wide gap, and make the real one narrower still."], "caution": "The crystal's structure or ground state is in some doubt; see the notes after the results.", "values": {"electronic_permittivity": 3.8, "refractive_index": 1.95, "principal_refractive_indices": [1.887, 1.887, 2.066], "birefringence": 0.179, "reflectance_below_the_gap": 0.103, "electronic_polarisability_Å3_per_formula_unit": 9.16, "electronic_permittivity_tensor": [[3.56, 0, 0], [0, 3.56, 0], [0, 0, 4.27]], "born_charges_e": [{"site": "Dy", "mean": 4.39, "tensor": [[4.16, 0, 0], [0, 4.16, 0], [0, 0, 4.85]]}, {"site": "V", "mean": 3.97, "tensor": [[3.51, 0, 0], [0, 3.51, 0], [0, 0, 4.89]]}, {"site": "O", "mean": -2.09, "tensor": [[-0.82, 0, 0], [0, -3.01, -1.2], [0, -1.18, -2.44]]}]}, "structure": {"origin_choice": 2, "cell": {"a": 7.122, "c": 6.269}, "sites": [["Dy", "4a", 0, 0.75, 0.125], ["V", "4b", 0, 0.25, 0.375], ["O", "16h", 0, 0.066, 0.2008]], "relaxed_in": "r²SCAN", "starting_structure": "a measured one from the Crystallography Open Database"}, "ground_state": {"method": "r²SCAN", "program": "our DFT code", "energy_above_hull_meV_per_atom": 0, "magnetic_order_without_4f_moments": "none"}, "notes_on_the_results": {"notes": ["The remaining notes are on the crystal's structure and ground state.", "Learned potentials relaxed some other structures of this formula and put them higher, and DFT didn't calculate them, so one may still be lower."]}, "run_times": {"this_property": ["Our DFT code, HSE06 single point (12 atoms, 3×3×3 k-mesh): 20 s on 16 vCPUs (AMD EPYC).", "Our DFT code, HSE06 DFPT permittivity and Born charges with their ground state (12 atoms, 3×3×3 k-mesh): 97 s on 16 vCPUs (AMD EPYC).", "Together these used 31 vCPU-minutes."]}}